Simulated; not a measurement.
{"formula": "NH5VSe2O7", "space_group": "P2_1/m", "property": "orbital make-up of the electronic states", "method": {"name": "r²SCAN+U (U = 1 eV on V), with Löwdin's projections of the states", "program": "our DFT code", "known_error": "In our tests on eleven compounds of Cr to Ni, VASP's U, which acts on other orbitals than our DFT code's, gave the d states 1 to 9 points more of the valence edge, in one made the lowest empty state another band's, and moved the d states' centre up by up to 0.4 eV and the anion's p down by up to 0.6 in the five where those were compared, while another choice of orbitals often changes a share by 10 to 60% of itself."}, "notes": ["Our DFT code projects the states on free atoms' orbitals, made orthogonal by Löwdin's method, and our own script averages over energy, so counts and shares are approximate.", "A shell's centre is the mean energy of the middle 80% of its filled states, over all its element's atoms, and its marks are the means around their 10% and 90% points. Its count includes its share of the bonds, so a formally empty shell has one too.", "What a shell has below the lowest energy that is counted, as in the 2s bands of N, O and F, is left out, so its count can be short.", "Energies are from the valence-band top, and states are counted down to −12 eV. A shell may have gaps between its marks, so its centre is a mean and needn't be a level. Weight in a distant band can pull a mark far out, and the centre too.", "The U lowers the filled states of the shell that it acts on and raises the empty ones, so these figures depend on its size.", "The shares of the highest filled and the lowest empty state are means over any states that are degenerate with them. Those within 0.3 eV can differ, since a flatter band nearby can outweigh that state.", "The rest of the states lies in shells that aren't named, such as most elements' outer s, or in no orbital, as between the atoms. Most metals' empty p shells aren't projected on, so their neighbours' counts and shares take in part of that weight.", "These states are calculated without spin–orbit coupling, which would split Se 4p.", "The remaining notes are on the crystal's structure and ground state.", "r²SCAN+U can choose the wrong magnetic order, or give one to a crystal that really has none.", "A U can give moments to a compound with one d electron that really has none, as it does the metal SrVO₃, and VO₂, whose ions really pair."], "caution": "The crystal's structure or ground state is in some doubt; see the notes after the results.", "values": {"filled_shells": {"N 2p": {"electrons_per_atom": 4.2, "centre_eV": -8.59, "lower_mark_eV": -8.9, "upper_mark_eV": -7.2}, "H 1s": {"electrons_per_atom": 0.4, "centre_eV": -8.55, "lower_mark_eV": -8.9, "upper_mark_eV": -6.8}, "V 3d": {"electrons_per_atom": 3.0, "centre_eV": -3.18, "lower_mark_eV": -6.1, "upper_mark_eV": -0.1}, "Se 4p": {"electrons_per_atom": 2.1, "centre_eV": -5.82, "lower_mark_eV": -7.5, "upper_mark_eV": -2.1}, "O 2p": {"electrons_per_atom": 4.8, "centre_eV": -3.75, "lower_mark_eV": -7.0, "upper_mark_eV": -1.8}}, "shares_within_0.3_eV_of_the_valence_band_top_percent": {"V 3d": 71, "O 2p": 24, "Se 4p": 3, "the rest": 2}, "shares_within_0.3_eV_of_the_conduction_band_bottom_percent": {"V 3d": 70, "O 2p": 23, "Se 4p": 4, "the rest": 3}, "shares_of_the_highest_filled_state_percent": {"V 3d": 67, "O 2p": 27, "Se 4p": 3, "the rest": 2}, "shares_of_the_lowest_empty_state_percent": {"V 3d": 70, "O 2p": 23, "Se 4p": 4, "the rest": 3}}, "structure": {"cell": {"a": 4.008, "b": 10.526, "c": 7.909, "beta": 97.97}, "sites": [["N", "2e", 0.3563, 0.25, 0.9838], ["H", "2a", 0, 0, 0], ["H", "2e", 0.1894, 0.25, 0.8735], ["H", "2e", 0.2274, 0.25, 0.0869], ["H", "4f", 0.5049, 0.17, 0.9824], ["V", "2e", 0.9255, 0.25, 0.4553], ["Se", "4f", 0.207, 0.508, 0.3085], ["O", "2e", 0.5222, 0.25, 0.4635], ["O", "4f", 0.0414, 0.6244, 0.7285], ["O", "4f", 0.0728, 0.1174, 0.6319], ["O", "4f", 0.2094, 0.5517, 0.1006]], "relaxed_in": "r²SCAN+U (U = 1 eV on V)", "starting_structure": "a measured one from the Crystallography Open Database"}, "ground_state": {"method": "r²SCAN+U", "program": "our DFT code", "energy_above_hull_meV_per_atom": 60, "magnetic_order": "antiferromagnetic"}, "notes_on_the_results": {"notes": ["The remaining notes are on the crystal's structure and ground state.", "The electrons with a U may settle in several states, and this is the lowest that a search found in this cell."]}, "run_times": {"this_property": ["Our DFT code, r²SCAN+U single point with density of states (32 atoms, 84 k-points, 588-point k-mesh for the density of states, spin-polarised): 3.3 min on 16 vCPUs (AMD EPYC)."]}}